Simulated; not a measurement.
{"formula": "MnTa2O6", "space_group": "Pbcn", "property": "lattice thermal conductivity", "of": {"temperature_K": 300}, "method": {"name": "the phonons' Boltzmann equation with three-phonon, four-phonon and isotope scattering but none by spins, and wave-like tunnelling between branches, on forces from r²SCAN+U", "program": "The DFT code, phono3py 4.13 and FourPhonon 1.3, with our own scripts for the force constants", "known_error": "In our test of r²SCAN near 300 K on 44 crystals that are bonded in three dimensions, it lay typically 13% above single crystals' measured values and 50% above polycrystals', and one in ten was off by a factor of 2. None of those was a metal or a magnet, or held hydrogen."}, "notes": ["The conductivity is a mean over directions, for the perfect lattice as it is at 0 K, whether or not that survives to this temperature.", "The force constants were fitted to the forces in 40 randomly displaced supercells, with Born charges found by perturbation theory with PBEsol+U, on the crystal as relaxed in that, with a U of 3.9 eV on Mn.", "The forces are those of the antiferromagnetic state that was calculated, at 0 K. Heat that the spins carry is left out, and so is their scattering of phonons. That scattering would lower the lattice's part, above all where the spins are disordered. In our test at 300 K, MnF₂, MnO and MnTe, and NiO and Fe₂O₃ with a U, came out at 0.7 to 1.4 times their measured conductivities, but Cr₂O₃ at 3.4 times.", "The strongest bonds set the cubic forces' share, which says little of a loosely held atom.", "The carriers' medians are weighted by the heat that each mode carries, and that of the free path needn't be the product of the other two. These medians follow whichever modes still carry the heat, so more scattering can raise them.", "Branches are counted from the lowest at each wavevector.", "The phonons' mesh has 147 wavevectors, and a listed mode's share of the heat is that of all its equivalent wavevectors together. The modes nearest Γ also stand for the longer waves that the mesh misses, so their shares, and those of the lowest frequencies, depend on the mesh.", "Tunnelling between branches is in the conductivity, and is left out of the shares of the heat and of the medians.", "The grains' walls are taken to scatter every phonon. The values by axis within one grain have the bulk crystal's tunnelling.", "The heat capacity and the diffusivity too are the vibrations' alone.", "Wavevectors q are in the reciprocal axes of the conventional cell.", "The values leave out spin–orbit coupling.", "The remaining notes are on the crystal's structure and ground state.", "In our tests on oxides of divalent Mn or Ni, the gap in r²SCAN with a U was mostly too narrow, by up to 1.8 eV.", "r²SCAN+U can choose the wrong magnetic order, or give one to a crystal that really has none."], "values": {"conductivity_W_per_m_K": 5.5, "conductivity_by_axis_W_per_m_K": {"a": 4.2, "b": 4.8, "c": 7.6}, "isotopically_pure_conductivity_W_per_m_K": 5.5, "conductivity_in_100_nm_grains_W_per_m_K": 3.8, "conductivity_by_axis_within_one_100_nm_grain_W_per_m_K": {"a": 2.8, "b": 3.3, "c": 5.3}, "frequency_below_which_heat_is_carried_in_100_nm_grains_cm-1": {"50%": 72, "90%": 269}, "percent_of_heat_by_the_lowest_three_branches_in_100_nm_grains": 48, "lattice_thermal_diffusivity_mm2_per_s": 2.1, "isochoric_heat_capacity_MJ_per_m3_K": 2.65, "heat_carriers": {"median_free_path_nm": 38, "median_speed_km_per_s": 2.5, "median_lifetime_ps": 13, "percent_of_heat_capacity_that_carries_half_the_heat": 0.81}, "frequency_below_which_heat_is_carried_cm-1": {"50%": 56, "90%": 182}, "percent_of_heat_by_frequency_cm-1": {"0 to 50": 41, "50 to 100": 37, "100 to 150": 8, "150 to 200": 5, "200 to 250": 2, "250 to 300": 1, "300 to 350": 2, "over 350": 4}, "percent_of_heat_by_branch": {"1": 27, "2": 20, "3": 16, "4": 4, "5": 7, "6": 4, "7 to 108": 24}, "modes_that_carry_the_most_heat": [{"branch": 1, "at": "q = (1/3, 1/7, 0)", "equivalent_wavevectors": 4, "frequency_cm-1": 29, "speed_km_per_s": 2.5, "lifetime_ps": 89, "percent_of_heat": 4.5}, {"branch": 1, "at": "q = (1/3, 0, 1/7)", "equivalent_wavevectors": 4, "frequency_cm-1": 34, "speed_km_per_s": 2.6, "lifetime_ps": 68, "percent_of_heat": 4.1}, {"branch": 3, "at": "q = (0, 0, 1/7)", "equivalent_wavevectors": 2, "frequency_cm-1": 53, "speed_km_per_s": 4.8, "lifetime_ps": 27, "percent_of_heat": 3.5}, {"branch": 1, "at": "q = (1/3, 1/7, 1/7)", "equivalent_wavevectors": 8, "frequency_cm-1": 40, "speed_km_per_s": 2.7, "lifetime_ps": 30, "percent_of_heat": 3.2}, {"branch": 3, "at": "q = (1/3, 0, 0)", "equivalent_wavevectors": 2, "frequency_cm-1": 40, "speed_km_per_s": 4.7, "lifetime_ps": 29, "percent_of_heat": 3.0}, {"branch": 1, "at": "q = (0, 0, 1/7)", "equivalent_wavevectors": 2, "frequency_cm-1": 29, "speed_km_per_s": 3.0, "lifetime_ps": 55, "percent_of_heat": 2.8}, {"branch": 1, "at": "q = (0, 1/7, 1/7)", "equivalent_wavevectors": 4, "frequency_cm-1": 37, "speed_km_per_s": 2.8, "lifetime_ps": 40, "percent_of_heat": 2.7}, {"branch": 3, "at": "q = (0, 1/7, 0)", "equivalent_wavevectors": 2, "frequency_cm-1": 42, "speed_km_per_s": 4.8, "lifetime_ps": 23, "percent_of_heat": 2.5}], "heat_capacity_weighted_anharmonic_linewidth_percent_of_frequency": 1.6, "cubic_forces_at_classical_thermal_displacements_percent_of_harmonic": 15, "four_phonon_percent_of_heat_carrying_phonons_scattering": 3, "tunnelling_percent_of_conductivity": 9}, "structure": {"cell": {"a": 14.458, "b": 5.787, "c": 5.091}, "sites": [["Mn", "4c", 0, 0.1732, 0.25], ["Ta", "8d", 0.1624, 0.3234, 0.7354], ["O", "8d", 0.0821, 0.1172, 0.5956], ["O", "8d", 0.0996, 0.4014, 0.0589], ["O", "8d", 0.2442, 0.3716, 0.4101]], "relaxed_in": "r²SCAN+U (U = 1.7 eV on Mn)", "starting_structure": "a measured one from the Crystallography Open Database"}, "ground_state": {"method": "r²SCAN+U", "program": "dft", "energy_above_hull_meV_per_atom": 0, "magnetic_order": "antiferromagnetic"}, "notes_on_the_results": {"notes": ["The conductivity would be 3% higher without four-phonon scattering, and 1% higher in the relaxation-time approximation.", "Our own correction for the longest sound waves, which phono3py's mesh samples poorly, gives 16% of the conductivity.", "Tunnelling isn't calculated again for the mean values without four-phonon scattering, with one isotope of each element and in grains, but is held at 0.47 W/(m K).", "By the fitted force constants, the lowest optical mode at Γ is 55 cm⁻¹, moving the atoms mostly along b, with 82% of its kinetic energy on Ta and 18% on O; and the lowest mode of the waves that double the cell, at q = (1/2, 0, 0), is 33 cm⁻¹, moving the atoms mostly along b, with 73% of its kinetic energy on Ta and 18% on O. Under 40 cm⁻¹ the fit can be off by tens of cm⁻¹, and can hide a weak instability.", "A separate calculation of its harmonic spectrum, by frozen waves, found no imaginary mode at its own wavevectors."]}, "run_times": {"this_property": ["Drawing of randomly displaced supercells: 4 s on 4 vCPUs (AMD EPYC).", "r²SCAN+U single point, 44 runs (spin-polarised): from 18 s (108 atoms, 2 k-points) to 2.8 min (180 atoms, 6 k-points) on 16 vCPUs (AMD EPYC), summing to 42 min.", "PBEsol+U single point (36 atoms, 24 k-points, spin-polarised): 47 s on 4 vCPUs (AMD EPYC).", "PBEsol+U single point (36 atoms, 100 k-points, spin-polarised): 39 s on 16 vCPUs (AMD EPYC).", "PBEsol+U relaxation (36 atoms, 24 k-points, spin-polarised, 5 steps): 26 s on 16 vCPUs (AMD EPYC).", "PBEsol+U single point with band energies, 4 runs (36 atoms, 100 k-points, spin-polarised): from 38 s (bands at 15 k-points) to 77 s (bands at 49 k-points) on 16 vCPUs (AMD EPYC), summing to 3.8 min.", "PBEsol+U DFPT permittivity and Born charges with their ground state (36 atoms, 24 k-points, 96-point k-mesh for the field's response in a reduced basis, spin-polarised): 7.9 min on 16 vCPUs (AMD EPYC).", "phono3py and FourPhonon, phonon Boltzmann transport with three-phonon scattering and randomly sampled four-phonon processes, after a fit of force constants to given forces (36 atoms, 147 three-phonon q-points): 11 min on 16 vCPUs (AMD EPYC).", "Together these used 18 vCPU-hours."]}}